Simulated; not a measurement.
{"formula": "Sr3AgFe2O8", "space_group": "Pmm2", "property": "band gap", "method": {"name": "HSE06, without phonons or spin–orbit coupling", "program": "dft", "known_error": "In our tests HSE06 left no gap in two magnets that are measured to have one of about 1 eV or more."}, "notes": ["The calculation keeps the crystal's symmetry, so it could miss a gap that needs orbitals or charges to order, or atoms to pair.", "The remaining notes are on the crystal's structure and ground state.", "r²SCAN+U can choose the wrong magnetic order, or give one to a crystal that really has none."], "caution": "The crystal's structure or ground state is in some doubt; see the notes after the results.", "structure": {"cell": {"a": 3.896, "b": 12.167, "c": 3.779}, "sites": [["Ag", "1a", 0, 0, 0], ["Sr", "1d", 0.5, 0.5, 0.4677], ["Sr", "2h", 0.5, 0.1878, 0.4648], ["Fe", "2g", 0, 0.3402, 0.9672], ["O", "1b", 0, 0.5, 0.9675], ["O", "1c", 0.5, 0, 0.1285], ["O", "2g", 0, 0.1674, 0.9586], ["O", "2g", 0, 0.3343, 0.4676], ["O", "2h", 0.5, 0.3368, 0.9694]], "relaxed_in": "r²SCAN+U (U = 2.5 eV on Fe)", "starting_structure": "a calculated one, made by putting other elements into a structure from the Materials Project or the Crystallography Open Database and relaxing it with the learned potential PET-OMat"}, "values": {"band_gap_eV": 0.0, "sizes_of_the_largest_moments_within_atomic_spheres_μB": {"Fe": 3.61}}, "ground_state": {"method": "r²SCAN+U", "program": "dft", "energy_above_hull_meV_per_atom": 24, "band_gap_eV": 0.0, "magnetic_order": "antiferromagnetic"}, "notes_on_the_results": {"notes": ["The remaining notes are on the crystal's structure and ground state.", "The crystal comes out as a metal with its U, which suits insulators: a U favours moments, and an order of charges or orbitals that would open a gap can be missed."]}, "run_times": {"this_property": ["HSE06 single point with band energies, 2 runs (14 atoms, 96 k-points, bands at 5 k-points, spin-polarised): 94 s to 2.0 min each on 16 vCPUs (AMD EPYC).", "PBEsol+U single point, 2 runs (14 atoms, 18 k-points, spin-polarised): 10 s each on 4 vCPUs (AMD EPYC).", "PBEsol+U search for the lowest filling of the orbitals (14 atoms, 18 k-points, spin-polarised, light settings): 11 s on 4 vCPUs (AMD EPYC).", "Together these used 59 vCPU-minutes."]}}